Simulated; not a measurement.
{"formula": "C7H4BrF2NO", "space_group": "P2_12_12_1", "property": "effective masses", "method": {"name": "r²SCAN+rVV10 without spin–orbit coupling or phonons, as the bare bands' conductivity masses, averaged over each edge's carriers at 300 K", "program": "The DFT code and BoltzTraP2 26.3.1"}, "notes": ["A carrier's mass is the harmonic mean over directions.", "The distance to the next band is the least at one k-point, among the states within 0.1 eV of the edge.", "A density-of-states mass gives the effective density of states at 300 K, and can lie under the conductivity mass where a band isn't parabolic.", "Coordinates of k are in the reciprocal axes of the conventional cell.", "The remaining notes are on the crystal's structure and ground state.", "In a crystal of molecules, the gap in r²SCAN+rVV10 was typically 35 to 45% narrower than by G₀W₀ in our tests."], "values": {"electron_mass_mₑ": 7.2, "electron_masses_by_direction_mₑ": {"along c": 5.8, "along a": 6.6, "along b": 11}, "electron_density_of_states_mass_mₑ": 5.4, "effective_density_of_conduction_states_at_300_K_per_cm3": 3.1e+20, "conduction_bottom_at": "Γ", "distance_to_the_next_conduction_band_eV": 0.0, "hole_mass_mₑ": 11, "hole_masses_by_direction_mₑ": {"along c": 4.5, "along a": 28, "along b": 49}, "hole_density_of_states_mass_mₑ": 16, "effective_density_of_valence_states_at_300_K_per_cm3": 1.6e+21, "valence_top_at": "zone-boundary point k = (0, 0.5, 0)", "distance_to_the_next_valence_band_eV": 0.0}, "structure": {"cell": {"a": 4.48, "b": 11.005, "c": 14.757}, "sites": [["C", "4a", 0.0367, 0.0902, 0.0704], ["C", "4a", 0.0335, 0.2411, 0.1852], ["C", "4a", 0.0776, 0.6986, 0.3964], ["C", "4a", 0.1416, 0.9278, 0.6967], ["C", "4a", 0.1962, 0.2466, 0.3903], ["C", "4a", 0.2565, 0.0254, 0.1157], ["C", "4a", 0.251, 0.1796, 0.2347], ["H", "4a", 0.0911, 0.2797, 0.6718], ["H", "4a", 0.1574, 0.0595, 0.5901], ["H", "4a", 0.2465, 0.7502, 0.4319], ["H", "4a", 0.1713, 0.7269, 0.9498], ["O", "4a", 0.0773, 0.7394, 0.1062], ["N", "4a", 0.1349, 0.7778, 0.8171], ["Br", "4a", 0.1086, 0.5279, 0.5407], ["F", "4a", 0.0729, 0.4873, 0.7582], ["F", "4a", 0.0689, 0.8469, 0.2827]], "relaxed_in": "r²SCAN+rVV10", "starting_structure": "a measured one from the Crystallography Open Database"}, "ground_state": {"method": "r²SCAN+rVV10", "program": "dft", "energy_above_hull_meV_per_atom": 292, "magnetic_order": "none"}, "notes_on_the_results": {"notes": ["Two bands meet at the valence top, to within 5 meV.", "The remaining notes are on the crystal's structure and ground state.", "Its volume ends 8% smaller than in the measured structure from which it began. The calculation leaves out thermal and zero-point expansion."], "on_the_method": {"known_error": "We have no test on crystals of molecules or on bands as narrow as its electrons' and holes', whose masses depend strongly on the functional, and whose real carriers often hop as small polarons."}}, "run_times": {"this_property": ["r²SCAN+rVV10 single point with band energies, 6 runs (64 atoms, 12 k-points): from 13 s (bands at 1 k-point) to 7.4 min (bands at 320 k-points) on 16 vCPUs, summing to 20 min.", "BoltzTraP2, band interpolation and Boltzmann transport (64 atoms, 14 bands, 344 irreducible k-points): 4 s on 4 vCPUs (Intel Xeon).", "Together these used 5.3 vCPU-hours."]}}